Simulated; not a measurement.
{"formula": "Na3AsSe4", "space_group": "I-43m", "property": "spin–orbit splittings at the band edges", "method": {"name": "r²SCAN with spin–orbit coupling", "program": "dft", "known_error": "In our tests on 11 semiconductors with no atom heavier than tellurium, r²SCAN's split-off energies were typically 5% under the measured ones (in Carrier and Wei, arXiv:cond-mat/0403409), while its gaps are usually too narrow, and its spin splittings have had only one test against measurement (Sakano et al., arXiv:1205.3005)."}, "notes": ["The bands, and so the gap, were made self-consistent with spin–orbit coupling, with no atom moved."], "caution": "The crystal's structure or ground state is in some doubt; see the notes after the results.", "values": {"r²SCAN_gap_without_the_coupling_eV": 0.86, "r²SCAN_gap_with_the_coupling_eV": 0.81, "valence_top_at": "H", "conduction_bottom_at": "H", "valence_split_off_energy_eV": 0.23, "valence_spin_splitting_meV": 0, "conduction_spin_splitting_meV": 0, "conduction_spin_splitting_coefficient_α_eV_Å": "under 0.05"}, "structure": {"cell": {"a": 7.302}, "sites": [["Na", "6b", 0, 0.5, 0.5], ["As", "2a", 0, 0, 0], ["Se", "8c", 0.1846, 0.1846, 0.1846]], "relaxed_in": "r²SCAN+rVV10", "starting_structure": "a calculated one, made by putting other elements into a structure from the Materials Project or the Crystallography Open Database and relaxing it with the learned potential PET-OMat"}, "ground_state": {"method": "r²SCAN+rVV10", "program": "dft", "energy_above_hull_meV_per_atom": 0, "magnetic_order": "none"}, "notes_on_the_results": {"notes": ["Without the coupling, the valence edge at H is a threefold level. With it, the edge there is fourfold, counting spins, and a twofold level lies 233 meV lower, which is the split-off energy.", "Without the coupling, the conduction edge isn't a threefold level that lies clear of the other bands, so it gets no split-off energy.", "Spins at the valence edge: the band's two branches lie within 1 meV of each other. At H the level is fourfold, or nearly, so no one linear coefficient describes it.", "Spins at the conduction edge: the band's two branches lie within 1 meV of each other. Near H they have no splitting that is linear in k, or one with a coefficient under 0.05 eV Å.", "The remaining notes are on the crystal's structure and ground state.", "At its size, the gap in r²SCAN+rVV10 is typically 20 to 40% too narrow, by our tests, and can be under half the real one."]}, "run_times": {"this_property": ["r²SCAN single point, 2 runs (8 atoms): 5 s (4×4×4 k-mesh) and 6 s (6×6×6 k-mesh) on 4 vCPUs (AMD EPYC).", "r²SCAN single point with band energies, 3 runs (8 atoms, 5×5×5 k-mesh): from 5 s (bands at 11 k-points) to 9 s (bands at 47 k-points) on 4 vCPUs (AMD EPYC), summing to 21 s.", "r²SCAN+SOC single point with band energies (8 atoms, 5×5×5 k-mesh, with a search for the band edges over many further k-points): 7 s on 16 vCPUs (AMD EPYC).", "Together these used 4.0 vCPU-minutes."]}}